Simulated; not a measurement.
{"formula": "AsTeSe", "space_group": "C2/m", "property": "large polarons", "method": {"name": "r²SCAN+rVV10, by Fröhlich's model and Feynman's solution of it, from the band masses, the Born charges and the vibrations at Γ, with the response to a field in r²SCAN", "program": "dft", "known_error": "In our tests on six simple semiconductors and halides, the electrons' coupling lay within 20% of the value that follows from measurements in five (listed by Devreese, arXiv:cond-mat/0004497) and was half of it in CuCl (whose measured phonon we took from memory), and holes, edges of d or f bands and compounds of Pb, Bi or Po weren't tested."}, "notes": ["The values leave out spin–orbit coupling.", "The remaining notes are on the crystal's structure and ground state.", "The ground state's two gaps alone don't show whether spin–orbit coupling has inverted the bands.", "With spin–orbit coupling a gap in r²SCAN+rVV10 is usually too narrow, unless the bands are inverted, so it needn't be nearer the real one than the gap without."], "caution": "Some of these results are doubtful; see the notes after them.", "values": {"electron_frohlich_coupling": null, "electron_polaron_binding_meV": null, "electron_polaron_mass_m_e": null, "hole_frohlich_coupling": null, "hole_polaron_binding_meV": null, "hole_polaron_mass_m_e": null, "mean_longitudinal_polar_phonon_meV": null}, "structure": {"cell": {"a": 11.079, "b": 3.993, "c": 7.98, "beta": 106.28}, "sites": [["As", "4i", 0.1272, 0, 0.3415], ["Te", "4i", 0.373, 0, 0.9167], ["Se", "4i", 0.3496, 0, 0.4028]], "relaxed_in": "r²SCAN+rVV10", "starting_structure": "a calculated one from the Alexandria database"}, "ground_state": {"method": "r²SCAN+rVV10", "program": "dft", "energy_above_hull_meV_per_atom": 38, "magnetic_order": "none"}, "notes_on_the_results": {"notes": ["A vibration at Γ is imaginary, at 43i cm⁻¹, so the crystal would distort. That vibration's kinetic energy is 72% As, 17% Se and 10% Te. The model can't be solved with that vibration. ε∞, which doesn't depend on the vibrations, is 20.79.", "The remaining notes are on the crystal's structure and ground state.", "In r²SCAN+rVV10, a gap as narrow as this crystal's is often half the real one, or less."]}, "run_times": {"this_property": ["r²SCAN+rVV10 finite-difference Γ-point phonons with their ground state (6 atoms, 240 k-points): 64 s on 16 vCPUs (AMD EPYC).", "r²SCAN DFPT permittivity and Born charges with their ground state (6 atoms, 240 k-points, 1,050-point k-mesh for the density and further k-points of its own for the field's response): 88 s on 16 vCPUs (AMD EPYC).", "r²SCAN+rVV10 single point with band energies (6 atoms, 144 k-points, bands at 105 k-points): 8 s on 16 vCPUs (AMD EPYC).", "r²SCAN+rVV10 single point with band energies, 2 runs (6 atoms, 144 k-points, bands at 15 k-points): 7 to 9 s each on 4 vCPUs (AMD EPYC).", "Together these used 44 vCPU-minutes."]}}